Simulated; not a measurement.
{"formula": "Cs2ZnHfS4", "space_group": "Fddd", "property": "orbital make-up of the electronic states", "method": {"name": "r²SCAN+rVV10, with Löwdin's projections of the states", "program": "our DFT code", "known_error": "In our tests on 61 crystals, our DFT code and VASP agreed within 0.05 eV on a centre and 1 point on a share nine times in ten, but another choice of orbitals often changes a share by 10 to 60% of itself, and typically moves a centre by 0.1 eV, or by 0.3 for an early metal's d and 0.7 for a metal's p."}, "notes": ["Our DFT code projects the states on free atoms' orbitals, made orthogonal by Löwdin's method, and our own script averages over energy, so counts and shares are approximate.", "A shell's centre is the mean energy of the middle 80% of its filled states, over all its element's atoms, and its marks are the means around their 10% and 90% points. Its count includes its share of the bonds, so a formally empty shell has one too.", "In our tests against measurement (in arXiv:1505.05245 and arXiv:2007.11150), r²SCAN put the d states of Zn and Cd 1.6 to 3.2 eV too high.", "Energies are from the valence-band top, and states are counted down to −17 eV. A shell may have gaps between its marks, so its centre is a mean and needn't be a level. Weight in a distant band can pull a mark far out, and the centre too.", "The shares of the highest filled and the lowest empty state are means over any states that are degenerate with them. Those within 0.3 eV can differ, since a flatter band nearby can outweigh that state.", "The rest of the states lies in shells that aren't named, such as most elements' outer s, or in no orbital, as between the atoms. At the lowest empty state it is so large that the named shells are a poor description. Most metals' empty p shells aren't projected on, so their neighbours' counts and shares take in part of that weight.", "The empty d shell of Cs isn't projected on, so the other atoms' shares take in part of that weight.", "These states are calculated without spin–orbit coupling, which would split Cs 5p and Hf 5d.", "The remaining notes are on the crystal's structure and ground state.", "The gap in r²SCAN+rVV10 is typically 20 to 30% too narrow, by our tests."], "values": {"filled_shells": {"Cs 5p": {"electrons_per_atom": 6.0, "centre_eV": -7.39, "lower_mark_eV": -7.6, "upper_mark_eV": -7.2}, "Zn 3d": {"electrons_per_atom": 10.0, "centre_eV": -5.81, "lower_mark_eV": -5.9, "upper_mark_eV": -5.4}, "Hf 5d": {"electrons_per_atom": 2.9, "centre_eV": null, "lower_mark_eV": null, "upper_mark_eV": -1.1}, "S 3p": {"electrons_per_atom": 4.9, "centre_eV": -1.34, "lower_mark_eV": -3.1, "upper_mark_eV": -0.3}}, "shares_within_0.3_eV_of_the_valence_band_top_percent": {"S 3p": 95, "Zn 3d": 2, "Hf 5d": 1, "the rest": 3}, "shares_within_0.3_eV_of_the_conduction_band_bottom_percent": {"Hf 5d": 44, "S 3p": 17, "the rest": 39}, "shares_of_the_highest_filled_state_percent": {"S 3p": 98, "the rest": 2}, "shares_of_the_lowest_empty_state_percent": {"Hf 5d": 39, "S 3p": 19, "the rest": 42}}, "structure": {"origin_choice": 2, "cell": {"a": 5.866, "b": 13.95, "c": 24.883}, "sites": [["Cs", "16g", 0.125, 0.125, 0.4478], ["Zn", "8a", 0.125, 0.125, 0.125], ["Hf", "8b", 0.125, 0.125, 0.625], ["S", "32h", 0.123, 0.2798, 0.3227]], "relaxed_in": "r²SCAN+rVV10", "starting_structure": "a calculated one from the Alexandria database"}, "ground_state": {"method": "r²SCAN+rVV10", "program": "our DFT code", "energy_above_hull_meV_per_atom": 60, "magnetic_order": "none"}, "notes_on_the_results": {"notes": ["Part of Hf 5d lies far down, among the s bands, which pull its lower mark down to −10.0 eV, and can pull its centre too, which comes out at −2.48 eV, so neither is given as a value.", "The highest energy at which Cs 5p holds most of the states is −7.21 eV, and the next band begins 1.20 eV above that."]}, "run_times": {"this_property": ["Our DFT code, r²SCAN+rVV10 single point with density of states (16 atoms, 5×5×5 k-mesh, 11×11×11 k-mesh for the density of states): 2.4 min on 16 vCPUs (Intel Xeon)."]}}